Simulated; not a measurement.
{"formula": "La7ScAl8O24", "space_group": "Pm-3m", "property": "effective masses", "method": {"name": "r²SCAN without spin–orbit coupling or phonons, as the bare bands' conductivity masses, averaged over each edge's carriers at 300 K", "program": "The DFT code and BoltzTraP2 26.3.1", "known_error": "In our tests against HSE06 with spin–orbit coupling, r²SCAN's mean masses were 8% off for the electrons of 12 semiconductors and 13% off for the holes of nine, which were mostly too light."}, "notes": ["The distance to the next band is the least at one k-point, among the states within 0.1 eV of the edge.", "The calculated cell is nearly 8 copies of a smaller one. That folds the bands, so the next band can be the same one, brought from another wavevector.", "The remaining notes are on the crystal's structure and ground state.", "The gap in r²SCAN is typically 20 to 30% too narrow, by our tests."], "values": {"electron_mass_mₑ": 1.9, "electron_density_of_states_mass_mₑ": 2.5, "effective_density_of_conduction_states_at_300_K_per_cm3": 9.8e+19, "distance_to_the_next_conduction_band_eV": 0.0, "hole_mass_mₑ": 1.6, "hole_density_of_states_mass_mₑ": 5.9, "effective_density_of_valence_states_at_300_K_per_cm3": 3.6e+20, "distance_to_the_next_valence_band_eV": 0.0}, "structure": {"cell": {"a": 7.533}, "sites": [["La", "1a", 0, 0, 0], ["La", "3c", 0, 0.5, 0.5], ["La", "3d", 0.5, 0, 0], ["Sc", "1b", 0.5, 0.5, 0.5], ["Al", "8g", 0.2524, 0.2524, 0.2524], ["O", "12i", 0, 0.2511, 0.2511], ["O", "12j", 0.5, 0.2544, 0.2544]], "relaxed_in": "r²SCAN", "starting_structure": "a calculated one from the Materials Project"}, "ground_state": {"method": "r²SCAN", "program": "dft", "energy_above_hull_meV_per_atom": 65, "magnetic_order": "none"}, "notes_on_the_results": {"notes": ["Two bands meet at the conduction bottom, to within 5 meV.", "Three bands meet at the valence top, to within 5 meV."]}, "run_times": {"this_property": ["r²SCAN single point with band energies, 6 runs (40 atoms, 3×3×3 k-mesh): from 7 s (bands at 14 k-points) to 92 s (bands at 320 k-points) on 16 vCPUs (AMD EPYC), summing to 3.6 min.", "r²SCAN single point with band energies (40 atoms, 3×3×3 k-mesh, bands at 1 k-point): 11 s on 4 vCPUs (AMD EPYC).", "BoltzTraP2, band interpolation and Boltzmann transport (40 atoms, 14 bands, 168 irreducible k-points): 6 s on 4 vCPUs (AMD EPYC).", "Together these used 58 vCPU-minutes."]}}